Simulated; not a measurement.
{"formula": "Mg4Pt3", "space_group": "R-3m", "property": "optical response and colour of a metal", "method": {"name": "r²SCAN", "program": "dft", "known_error": "In our tests on 21 metals, its reflectance near 633 nm missed the measured one by 4 percentage points in the median, but by 19 to 28 in copper, TiN and AuAl₂, and in an earlier test by 38 in VN."}, "notes": ["The spectrum is that of independent particles, without local fields or spin–orbit coupling. The free electrons' damping isn't calculated, but taken as 0.1 eV. The transitions between bands are smeared by 0.1 eV, and their lifetimes, which would smooth peaks and dips, are left out.", "A reflectance is a flat surface's at normal incidence, and the colour is that of its mirror reflection in daylight. They and ε are means over polarisations. The film is free-standing and has that mean ε, and the sunlight is AM1.5G. The sphere is far smaller than the wavelength, and a value for a range is a mean over photon energy.", "The lowest plasmon is taken as the first energy at which ε₁ rises through zero with an ε₂ under 2, or under 5 if that zero is sharp. The strongest peak of energy loss can lie far higher. Over 8 eV ε₁ often grazes zero, so the plasmon can be many eV wide, and another zero could have counted. Its energy hasn't been tested against measurement."], "structure": {"cell": {"a": 4.449, "c": 21.298}, "sites": [["Mg", "6c", 0, 0, 0.1284], ["Mg", "6c", 0, 0, 0.3814], ["Pt", "3a", 0, 0, 0], ["Pt", "6c", 0, 0, 0.2538]], "relaxed_in": "r²SCAN", "starting_structure": "a calculated one from the Alexandria database"}, "values": {"unscreened_plasma_energy_of_free_electrons_eV": 5.13, "least_unscreened_plasma_energy_over_polarisations_eV": 4.4, "polarisation_of_plasmon_and_onset": "across c", "lowest_plasmon_eV": 12.72, "interband_onset_eV": null, "reflectance_percent": {"450 nm": 64, "550 nm": 63, "633 nm": 66, "650 nm": 66}, "permittivity_at_633_nm": {"ε1": -11, "ε2": 18}, "interband_ε2": {"0.5 eV": 49, "0.75 eV": 52, "1 eV": 48, "1.25 eV": 39, "1.5 eV": 23, "2 eV": 17, "3 eV": 8.2, "5 eV": 4.4}, "plasmonic_quality_−ε1/ε2_at_633_nm": 0.6, "colour_CIELAB": {"L*": 84, "a*": 2, "b*": 1, "C*": 2}, "sunlight_absorbed_by_an_opaque_piece_percent": 31, "daylight_through_a_10_nm_film_percent": 26, "width_of_hyperbolic_range_eV": 0.0, "absorption_of_a_small_sphere_in_water_um2_per_um3": {"400 to 700 nm": 19, "700 to 1350 nm": 4.0}, "mean_interband_ε2_from_800_to_2500_nm": 43}, "ground_state": {"method": "r²SCAN", "program": "dft", "energy_above_hull_meV_per_atom": 41, "magnetic_order": "none"}, "notes_on_the_results": {"notes": ["The free electrons' plasma energy is 5.13 eV (5.5 across c and 4.4 along c). The plasmon is given for light polarised across c, where the crystal conducts best. That polarisation's ε₁ first rises through zero at 7.37 eV, but with an ε₂ of 2.1 that is too damped to count as a plasmon. With such a loss a zero counts only if its width is under a fifth of its energy, and this one's width is 2.89 eV. The lowest zero that is sharp, or has little loss, is the plasmon at 12.72 eV.", "Up to 8 eV, the mean ε₂ of the transitions between bands has a local peak of 55 at 0.8 eV. For light polarised across c, the ε₂ of the transitions between bands is already over 1 at 0.3 eV, the lowest energy that is looked at, so no onset is given. A clear window, in which it stays under 1 just above the plasmon, is looked for only where the plasmon lies under 5 eV.", "The absorption of a small sphere of it in water has no strong, clear peak between 0.5 and 5 eV, but rises to 103 μm² per μm³ by 5 eV. The sphere's plasmon needs ε₁ near −3.5 and a small ε₂.", "From 6.81 eV to 7.36 eV, ε₁ is negative for one polarisation and positive for another, and that is the widest of several such stretches. But to count as hyperbolic it has to be larger in size than ε₂ in both, and no such range is 0.05 eV wide. Within that stretch it comes nearest at 7.23 eV, where ε is −0.17 + 2.3i across c and 0.19 + 2.5i along c."]}, "run_times": {"this_property": ["r²SCAN single point with independent-particle optics (7 atoms, 500 k-points, 101 bands, k·p interpolation between the k-points): 41 s on 4 vCPUs (AMD EPYC)."]}}